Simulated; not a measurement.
{"film": "amorphous silicon oxycarbide with 9% C and no H", "gas": "CO", "method": "Plane-wave PAW DFT in VASP 6.6.1, at Γ, in fixed periodic cells with one neutral molecule or atom of the gas. The learned potential PET-MAD-S 1.6, with D3, proposed the sites and paths, and chose the optimiser's steps. Any structure here was then relaxed on r²SCAN+rVV10's own forces, with a cutoff of 400 eV and VASP's standard PAW datasets for most non-metals. Those settings also gave the vibrations, and leave multiple bonds such as N₂'s about 1% too long. Energies are single points at those structures, with more accurate datasets and a cutoff of 600 eV, in r²SCAN+rVV10, rev-vdW-DF2, PBE0-D3(BJ) and r²SCAN. The last lacks long-range dispersion, and any of them may prefer another site or path than the first's. Spin is assumed to be absent. Energies have no zero-point or thermal term, unless they say so.", "cells": "The film is modelled by 5 periodic cells, with no surface, which were chosen from 12 for a low energy and a wide gap. Each was built from chosen groups, with no dangling bond, by Wooten, Winer and Weaire's bond switching on our own rough springs, at a chosen 2.3 g/cm³, so its chemistry is assumed, and a deposited film has more defects. The learned potential PET-MAD-S 1.6 then relaxed each, with or without a brief anneal, and kept whichever of 50 or more local disturbances lowered it, and r²SCAN+rVV10 relaxed it to zero stress. This case tried 5 of them, with their atoms relaxed again in VASP.", "check_against_measurements": "This case has no verdict of its own. r²SCAN+rVV10's medians, with zero-point energy, were compared with measurements by marks that were set beforehand. For He, Ne, H₂, O₂, Ar and N₂ in plain, melt-quenched amorphous SiO₂ they're 0.07 eV from silica glass's heats of solution on average, and five bind too strongly. That passes the mark of 0.1 eV, but is 64% of their mean size, so it shows little more than that they're small. SiO₂ of ordinary density that was built by bond switching does the same.", "known_errors": "These are in r²SCAN+rVV10, with percentages of the values' mean size. A case's cells scatter by 0.12 eV (33%) on average, as a standard deviation, so a median of five is itself rough. In cells of 22 films, nearly all of light elements, eight k-points, relaxing at the final settings, or single points in a second code (our DFT code) each moved the value by at most 0.006 eV (under 2%) on average, as did eight copies of the cell with one molecule, in the learned potential. A harder search from another seed found a site more than 0.05 eV lower in 1 of 30 cells, by 0.38 eV (57% of that one).", "film_alone": {"atoms_in_a_cell": {"Si": 42, "C": 10, "O": 64}, "density_g_per_cm3": 2.39, "median_gap_at_Γ_eV": {"r²SCAN+rVV10": 5.06, "rev-vdW-DF2": 4.44, "PBE0-D3(BJ)": 6.71, "r²SCAN": 5.12}}, "definitions": "A cell's energy of solution is that of moving one molecule or atom from the vacuum to the lowest site found in that cell, and is negative where it binds. The gas has to stay whole, with no new covalent bond, though it may bind to a metal's ion, and H₂O, NH₃, HF and H₂ to any cation. The potential relaxed it from dozens of starts in each cell, and r²SCAN+rVV10 from the lowest few of those. A real film also has rare sites that cells so small lack, which could hold the first of a gas more tightly. The gas's vibrations are harmonic, with the film held. One whose force constant is negative or under 0.05 eV/Å² is listed as soft, and is raised to that wherever it's used. The film's strain energy is that of its atoms as they stand, with the gas taken away, minus the relaxed film's. Two of the film's atoms count as bonded up to 0.33 Å beyond their covalent radii's sum, but not a metal to a metal, Si or Ge, nor two cations that only share an edge. A bond is listed as broken or made only if their distance also changes by more than 0.5 Å.", "cells_with_a_value": 5, "doubts": ["Some of these results are doubtful; see the notes after them."], "free_gas_in_r²SCAN+rVV10": {"bonds_Å": [1.135], "wavenumbers_per_cm": [2190]}, "median_energy_of_solution_eV": {"r²SCAN+rVV10": -0.34, "rev-vdW-DF2": -0.33, "PBE0-D3(BJ)": -0.35, "r²SCAN": -0.12}, "methods_with_dispersion_agree": {"on_the_sign": true, "spread_eV": 0.02, "as_a_percent_of_r²SCAN+rVV10's": 6}, "r²SCAN+rVV10's_median_with_the_gas's_zero-point_energy_eV": -0.32, "by_cell": {"cell 1": {"energy_above_the_free_gas_eV": {"r²SCAN+rVV10": -0.35, "rev-vdW-DF2": -0.34, "PBE0-D3(BJ)": -0.37, "r²SCAN": -0.12}, "r²SCAN+rVV10": {"zero-point_energy_above_the_free_gas's_eV": 0.03, "gas's_wavenumbers_per_cm": ["soft", 50, 70, 120, 140, 2190], "gas's_bonds_Å": [1.135], "nearest_contacts_Å": "O···O 3.17, C···O 3.24, O···O 3.26, C···O 3.28, C···O 3.29, C···O 3.29", "gas's_Bader_charge": 0.0, "from_its_centre_to_the_untouched_film's_nearest_atom_Å": 3.41, "film's_largest_move_Å": "O 0.03", "film's_strain_energy_eV": 0.0, "film's_bonds_changed": "none", "gas's_atoms_from_its_centre_Å": "O -0.11 -0.21 -0.43; C 0.14 0.28 0.57", "film's_atoms_within_4_Å_of_that_centre": "O 0.09 3.35 -0.61; O -2.94 0.09 -1.82; O 2.46 -0.36 -2.44; O -2.98 1.83 0.24; O 2.46 -1.79 1.98; O -1.52 0.52 3.33; O 1.71 3.04 1.41; O 2.75 0.84 2.50; O 3.80 0.38 -0.25; O 1.00 -0.51 3.81"}}, "cell 2": {"energy_above_the_free_gas_eV": {"r²SCAN+rVV10": -0.32, "rev-vdW-DF2": -0.31, "PBE0-D3(BJ)": -0.34, "r²SCAN": -0.1}, "r²SCAN+rVV10": {"zero-point_energy_above_the_free_gas's_eV": 0.03, "gas's_wavenumbers_per_cm": [40, 50, 60, 90, 190, 2190], "gas's_bonds_Å": [1.136], "nearest_contacts_Å": "C···O 2.96, C···O 3.04, C···O 3.34, O···O 3.38, C···O 3.40, C···Si 3.45", "gas's_Bader_charge": 0.0, "from_its_centre_to_the_untouched_film's_nearest_atom_Å": 3.15, "film's_largest_move_Å": "O 0.02", "film's_strain_energy_eV": 0.01, "film's_bonds_changed": "none", "gas's_atoms_from_its_centre_Å": "O 0.30 -0.02 0.38; C -0.40 0.02 -0.51", "film's_atoms_within_4_Å_of_that_centre": "O 0.39 -2.32 -2.12; O -1.40 -2.96 0.63; O -1.54 2.68 -1.47; O 1.15 -3.29 0.28; O 2.15 0.01 -2.87; O -1.19 0.49 3.48; Si 1.54 -3.12 -1.30; O -3.54 -0.95 -1.38; Si -1.33 2.18 -3.04; O 0.25 1.87 -3.50"}}, "cell 3": {"energy_above_the_free_gas_eV": {"r²SCAN+rVV10": -0.33, "rev-vdW-DF2": -0.3, "PBE0-D3(BJ)": -0.33, "r²SCAN": -0.11}, "r²SCAN+rVV10": {"zero-point_energy_above_the_free_gas's_eV": 0.03, "gas's_wavenumbers_per_cm": [40, 80, 90, 130, 160, 2180], "gas's_bonds_Å": [1.136], "nearest_contacts_Å": "C···O 2.94, O···O 3.05, C···O 3.20, O···O 3.25, C···Si 3.25, C···O 3.27", "gas's_Bader_charge": 0.01, "from_its_centre_to_the_untouched_film's_nearest_atom_Å": 3.07, "film's_largest_move_Å": "O 0.04", "film's_strain_energy_eV": 0.01, "film's_bonds_changed": "none", "gas's_atoms_from_its_centre_Å": "O 0.05 0.31 0.38; C -0.07 -0.41 -0.50", "film's_atoms_within_4_Å_of_that_centre": "O -2.53 0.79 -1.56; O 1.75 -2.23 1.49; O 0.19 3.35 0.45; O 2.31 2.39 -1.10; O -0.12 2.78 -2.13; O 3.23 -1.30 -0.63; Si 0.94 3.29 -1.00; O 1.89 0.77 -2.92; O 1.02 -1.57 -3.28; O -1.25 -0.18 -3.57; Si 3.21 -1.87 0.90; Si -0.57 -1.65 -3.46; O -1.27 -2.76 -2.44"}}, "cell 4": {"energy_above_the_free_gas_eV": {"r²SCAN+rVV10": -0.35, "rev-vdW-DF2": -0.33, "PBE0-D3(BJ)": -0.36, "r²SCAN": -0.14}, "r²SCAN+rVV10": {"zero-point_energy_above_the_free_gas's_eV": 0.03, "gas's_wavenumbers_per_cm": [30, 50, 60, 100, 170, 2190], "gas's_bonds_Å": [1.135], "nearest_contacts_Å": "C···O 3.03, C···O 3.08, C···O 3.21, C···O 3.46, C···Si 3.47, C···O 3.49", "gas's_Bader_charge": 0.0, "from_its_centre_to_the_untouched_film's_nearest_atom_Å": 3.19, "film's_largest_move_Å": "O 0.02", "film's_strain_energy_eV": 0.0, "film's_bonds_changed": "none", "gas's_atoms_from_its_centre_Å": "O -0.37 0.31 -0.08; C 0.49 -0.41 0.11", "film's_atoms_within_4_Å_of_that_centre": "O -1.05 -2.92 0.83; O 2.89 0.79 -1.40; O 0.71 -1.83 -2.77; O 0.34 0.86 3.42; O 0.77 -3.66 -1.03; Si 3.58 -0.71 -1.42"}}, "cell 5": {"energy_above_the_free_gas_eV": {"r²SCAN+rVV10": -0.34, "rev-vdW-DF2": -0.33, "PBE0-D3(BJ)": -0.35, "r²SCAN": -0.12}, "r²SCAN+rVV10": {"zero-point_energy_above_the_free_gas's_eV": 0.02, "gas's_wavenumbers_per_cm": ["soft", 60, 70, 90, 120, 2190], "gas's_bonds_Å": [1.136], "nearest_contacts_Å": "C···O 3.12, C···O 3.19, O···O 3.26, O···O 3.27, O···O 3.31, C···O 3.42", "gas's_Bader_charge": -0.01, "from_its_centre_to_the_untouched_film's_nearest_atom_Å": 3.23, "film's_largest_move_Å": "O 0.09", "film's_strain_energy_eV": 0.0, "film's_bonds_changed": "none", "gas's_atoms_from_its_centre_Å": "O 0.35 -0.31 -0.12; C -0.47 0.41 0.16", "film's_atoms_within_4_Å_of_that_centre": "O -2.27 -1.60 1.72; O 1.48 2.18 1.97; O 0.21 -3.44 -1.06; O 0.77 -1.76 -3.07; O 0.74 3.59 -0.22; O 3.55 -0.81 -0.51; O 1.84 0.04 3.21; Si 1.05 1.46 3.36; O -0.57 1.69 3.47; Si 0.96 3.60 1.39; O 3.43 1.99 -0.43"}}}, "notes_on_the_results": {"doubts": ["The gas broke up or bonded to the film in 52 of the learned potential's 770 relaxations to a site. Those runs are left out. Many starts force it into tight places, so that share isn't a likelihood. Such a reaction could hold it more tightly, or carry it through in another form."]}, "run_times": ["r²SCAN+rVV10 relaxation and vibrations of the free gas, in VASP (2 atoms): 667 s on 16 vCPUs (AMD EPYC).", "single points in r²SCAN+rVV10, then rev-vdW-DF2, then r²SCAN, then PBE0-D3(BJ), in VASP, 16 runs (2 to 118 atoms): 187 to 2,058 s each on 16 vCPUs (AMD EPYC, Intel Xeon).", "r²SCAN+rVV10 relaxation of the film alone, in VASP, 6 runs (116 atoms): 166 to 431 s each on 16 vCPUs (AMD EPYC, Intel Xeon).", "the search for sites and paths with the learned potential PET-MAD-S 1.6, 5 runs (118 atoms): 1,702 to 2,422 s each on 16 vCPUs (AMD EPYC, Intel Xeon).", "r²SCAN+rVV10 relaxation of the gas at a site, in VASP, 20 runs (118 atoms): 231 to 963 s each on 16 vCPUs (AMD EPYC, Intel Xeon).", "r²SCAN+rVV10 search for the saddle at a top, in VASP, 10 runs (118 atoms): 490 to 1,030 s each on 16 vCPUs (AMD EPYC, Intel Xeon).", "r²SCAN+rVV10 relaxations from both sides of the highest top, in VASP, 7 runs (118 atoms): 984 to 1,978 s each on 16 vCPUs (AMD EPYC, Intel Xeon).", "single points in r²SCAN+rVV10, in VASP, 10 runs (116 atoms): 193 to 410 s each on 16 vCPUs (AMD EPYC, Intel Xeon).", "r²SCAN+rVV10 vibrations of the gas in the held film, in VASP, 10 runs (118 atoms): 582 to 1,138 s each on 16 vCPUs (AMD EPYC, Intel Xeon)."]}